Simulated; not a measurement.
{"formula": "Ba2Ir3InSn4", "space_group": "P-4m2", "property": "Bader charges", "method": {"name": "r²SCAN, with Bader's analysis of the density", "program": "our DFT code", "known_error": "In our tests on over 100 crystals, our DFT code's and VASP's mean charges of an element differed by 0.01 e in the median, and by about 0.3 e at most, in perchlorates, where our DFT code's match a calculation with all the electrons."}, "notes": ["Sites are numbered by element in the order of the structure's list, and are given only where an element's atoms differ by 0.05 e or more.", "A Bader charge is not an oxidation state: in a salt it's usually smaller, and in an alloy it also counts how the atoms share the space.", "Our own script averages the atoms' charges, and gives any maximum of the density on a bond between two like atoms of a non-metal or metalloid to those atoms.", "Electrons between the atoms, as in an electride, count as an atom's unless the density has a maximum there.", "The values leave out spin–orbit coupling."], "values": {"mean_charges_e": {"Ba": 1.27, "Ir": -1.29, "In": 0.15, "Sn": 0.3}, "charges_of_unlike_sites_e": {"Ir1": -1.14, "Ir2": -1.37, "Sn1": 0.53, "Sn2": 0.52, "Sn3": 0.07}, "mean_basin_volumes_Å3": {"Ba": 25.4, "Ir": 27.7, "In": 22.7, "Sn": 22.4}}, "structure": {"cell": {"a": 4.689, "c": 11.197}, "sites": [["Ba", "2g", 0, 0.5, 0.2546], ["Ir", "1a", 0, 0, 0], ["Ir", "2g", 0, 0.5, 0.6188], ["In", "1b", 0.5, 0.5, 0], ["Sn", "1c", 0.5, 0.5, 0.5], ["Sn", "1d", 0, 0, 0.5], ["Sn", "2g", 0, 0.5, 0.8569]], "relaxed_in": "r²SCAN", "starting_structure": "a calculated one from the Alexandria database"}, "ground_state": {"method": "r²SCAN", "program": "our DFT code", "energy_above_hull_meV_per_atom": 103, "magnetic_order": "none"}, "run_times": {"this_property": ["Our DFT code, r²SCAN single point with Bader charges (10 atoms, 384 k-points): 67 s on 4 vCPUs (Intel Xeon)."]}}